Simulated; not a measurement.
{"formula": "YCu2O4", "space_group": "C2/c", "property": "surface energy and band edges", "of": {"face": "(1 1 -1)", "terminations": ["O, with YO at 0.26 Å beneath it as cut", "O, with O at 0.89 Å and 3 Cu at 1.06 Å beneath it as cut"]}, "method": {"name": "r²SCAN on a slab, with HSE06 for the band edges that are marked so", "program": "dft", "known_error": "Magnets with a gap are untested, and on ten faces of other crystals ionisation energies were on average 0.8 eV too low in r²SCAN and 0.4 eV off in HSE06, and up to 1.7 and 1.1 too low."}, "notes": ["The slab was started in the crystal's magnetic order, and no other was tried at the face.", "The band edges given are the crystal's own.", "The surface stress is rough: in our test on one face of a metal, it went from 0.8 to 1.9 N/m with the mesh and the thickness.", "The moments are sizes, for each element's outermost atoms, however deep those lie. Each is within a sphere whose radius is about 0.4 of its atom's shortest bond, so a change in that bond at the face changes the value by that alone.", "The cut breaks 12.7 Y–O (2.36 to 2.40 Å) and 6.4 Cu–O (1.84 to 1.86 Å) bonds per nm², for the two new faces together.", "The slab's two sides differ, so its energy and stress are their means, and any pair of numbers is in the order of the terminations.", "The slab's atoms weren't shaken in DFT, so any distortion that orders the orbitals at the face may have been missed. In our tests with a U on six faces whose ions have a choice of orbitals, shaking lowered two surface energies, by 12 and 23%.", "The slab is bare and stoichiometric. A learned potential (PET-OMat) chose its cut and starting positions, from which r²SCAN relaxed it, with its middle held. A reconstruction may have been missed.", "The remaining notes are on the crystal's structure and ground state.", "r²SCAN can choose the wrong magnetic order, or give one to a crystal that really has none."], "caution": "Some of these results are doubtful; see the notes after them.", "values": {"mean_surface_energy_J_per_m2": 1.57, "ionisation_energy_eV": [4.92, 6.82], "electron_affinity_eV": [4.51, 6.41], "ionisation_energy_hse06_eV": [6.28, 8.62], "electron_affinity_hse06_eV": [4.42, 6.77], "work_function_eV": [4.61, 6.51], "mean_tensile_surface_stress_averaged_over_directions_N_per_m": 0.9, "outer_atoms_move_out_from_slab_middle_A": [{"O": -0.1}, {"O": -0.12}], "moment_within_spheres_of_topmost_atoms_μB": [{"Cu": 0.53}, {"Cu": {"least": 0, "greatest": 0.5}}], "their_moment_within_spheres_in_the_crystal_μB": [{"Cu": 0.57}, {"Cu": {"least": 0.02, "greatest": 0.57}}]}, "structure": {"cell": {"a": 7.843, "b": 9.561, "c": 5.599, "beta": 133.68}, "sites": [["Y", "4e", 0, 0.3752, 0.25], ["Cu", "4a", 0, 0, 0], ["Cu", "4c", 0.25, 0.25, 0], ["O", "8f", 0.154, 0.1786, 0.1954], ["O", "8f", 0.2106, 0.425, 0.0995]], "relaxed_in": "r²SCAN", "starting_structure": "a calculated one from the Materials Project", "slab": {"atoms": 70, "thickness_A": 24.1, "surface_cell": {"a": 5.67, "b": 6.18, "gamma": 116.4}}}, "ground_state": {"method": "r²SCAN", "program": "dft", "energy_above_hull_meV_per_atom": 0, "magnetic_order": "antiferromagnetic"}, "notes_on_the_results": {"notes": ["The slab has next to no gap. That may be because its faces have states of their own or charge passes between them, but also because its d or f electrons have filled other orbitals than in the crystal, so all its values are doubtful.", "HSE06 was run on a mesh that is coarse for a slab with no gap, so its band edges are less sure.", "HSE06 changes the step in potential across the face by 0.7 eV, far more than usual, so its band edges are less sure.", "The remaining notes are on the crystal's structure and ground state.", "Without a U, the gap in r²SCAN of a compound with moments on an open d shell can be several times too narrow."]}, "run_times": {"this_property": ["The learned potential PET-OMat, first guess at the structure, which DFT may not use (14 atoms): 9 s on 4 vCPUs (AMD EPYC).", "The learned potential PET-OMat, screening and relaxations of candidate slabs, 3 runs (at most 96 atoms): from 1.9 min (1 face) to 6.8 min (13 faces) on 16 vCPUs (AMD EPYC), summing to 11 min.", "r²SCAN single point, 23 runs (spin-polarised): from 15 s (14 atoms, 210 k-points) to 14 min (70 atoms, 90 k-points, cell with vacuum) on 16 vCPUs (AMD EPYC), summing to 95 min.", "r²SCAN single point (140 atoms, 54 k-points, spin-polarised, cell with vacuum): 11 min on 32 vCPUs (AMD EPYC).", "r²SCAN relaxation in a fixed cell, 9 runs (spin-polarised, cell with vacuum): from 1.8 min (42 atoms, 16 k-points, 6 steps) to 8.3 min (70 atoms, 42 k-points, 6 steps) on 16 vCPUs (AMD EPYC), summing to 45 min.", "r²SCAN relaxation in a fixed cell (140 atoms, 24 k-points, spin-polarised, cell with vacuum, 4 steps): 5.3 min on 32 vCPUs (AMD EPYC).", "r²SCAN single point with band energies, 4 runs (spin-polarised): from 11 s (14 atoms, 128 k-points, bands at 1 k-point) to 12 min (70 atoms, 90 k-points, bands at 29 k-points, cell with vacuum) on 16 vCPUs (AMD EPYC), summing to 28 min.", "r²SCAN single point with band energies (14 atoms, 48 k-points, bands at 1 k-point, spin-polarised): 17 s on 4 vCPUs (AMD EPYC).", "r²SCAN single point with band energies (140 atoms, 54 k-points, bands at 17 k-points, spin-polarised, cell with vacuum): 17 min on 32 vCPUs (Intel Xeon).", "HSE06 single point with band energies (14 atoms, 48 k-points, bands at 4 k-points, spin-polarised): 49 s on 16 vCPUs (AMD EPYC).", "HSE06 single point, 2 runs (70 atoms, 6 k-points, spin-polarised, cell with vacuum): 95 to 99 min each on 32 vCPUs (AMD EPYC).", "HSE06 single point (42 atoms, 16 k-points, spin-polarised, cell with vacuum): 2.5 h on 16 vCPUs (AMD EPYC).", "HSE06 single point, with its SCF unconverged (84 atoms, 12 k-points, spin-polarised, cell with vacuum): 27 min on 32 vCPUs (AMD EPYC).", "HSE06 single point, unfinished (84 atoms, 12 k-points, spin-polarised, cell with vacuum): 10 h on 32 vCPUs (AMD EPYC).", "Together these used 543 vCPU-hours.", "These runs were for 5 cuts of its faces together."]}}